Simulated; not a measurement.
{"formula": "CrCoIr2", "space_group": "Pmmn", "property": "magnetic moments under pressure", "method": {"name": "r²SCAN, from cells of slightly less and more volume with the shape and atoms relaxed, at 0 K", "program": "dft", "known_error": "In our tests of r²SCAN on three strongly magnetic metals, the net moment's fall with pressure was within 12% of the measured one in two of them, but three times too small in YFe₂, and in 29 crystals whose d ln m/d ln V was 1 or more, another meta-GGA found no magnetic order in half, and typically differed by a factor of two in the rest."}, "notes": ["The values leave out spin–orbit coupling.", "The remaining notes are on the crystal's structure and ground state.", "r²SCAN puts the magnetic metals Cr, Fe and Co too low in energy beside many of their compounds, so one that has been made can seem unstable, most of all where that element is among its competing phases.", "r²SCAN can give a metal moments that are too large, or that the real one lacks, and can choose the wrong order."], "values": {"log_moment_slope_with_log_volume": 2.39, "hydrostatic_bulk_modulus_GPa": 234}, "structure": {"origin_choice": 2, "cell": {"a": 4.226, "b": 5.457, "c": 4.514}, "sites": [["Cr", "2a", 0.25, 0.25, 0.1777], ["Co", "2b", 0.25, 0.75, 0.1708], ["Ir", "4e", 0.25, 0.0035, 0.6844]], "relaxed_in": "r²SCAN", "starting_structure": "a calculated one from the Open Quantum Materials Database"}, "ground_state": {"method": "r²SCAN", "program": "dft", "energy_above_hull_meV_per_atom": 51, "magnetic_order": "ferrimagnetic"}, "notes_on_the_results": {"notes": ["With 2% less and more volume (steps of 0.02 in ln V), and the shape and atoms relaxed, in the same magnetic order, the pressure changes by +4.92 and −4.43 GPa, which is a bulk modulus of 234 GPa. Each 1% of volume changes a by 0.34%, b by 0.38% and c by 0.28%.", "The integral of the spin density's size, which is 1.38 μB per atom, changes by −4.86% when squeezed and by +4.70% when stretched, so d ln m/d ln V is 2.39. The net moment changes by +0.023 and −0.037 μB per formula unit."]}, "run_times": {"this_property": ["r²SCAN relaxation in a fixed cell, 6 runs (8 atoms, 864 k-points, spin-polarised): from 14 s (2 steps) to 71 s (3 steps) on 16 vCPUs, summing to 3.5 min."]}}